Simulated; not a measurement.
{"formula": "MnPd4Au2", "space_group": "P1", "property": "altermagnetism and spin splitting", "method": {"name": "r²SCAN", "program": "dft", "known_error": "Its classing of a given order agreed with a second analysis for all 137 antiferromagnets in our tests, so it is as sure as the calculated order and structure."}, "notes": ["The values leave out spin–orbit coupling.", "The remaining notes are on the crystal's structure and ground state.", "r²SCAN can give a metal moments that are too large, or that the real one lacks, and can choose the wrong order."], "values": {"is_altermagnet": false, "largest_spin_moment_within_a_sphere_μB": 4.25}, "structure": {"cell": {"a": 4.863, "b": 7.409, "c": 7.426, "alpha": 60.21, "beta": 83.84, "gamma": 70.96}, "sites": [["Mn", "1a", 0, 0, 0], ["Mn", "1a", 0.4974, 0.7877, 0.6263], ["Pd", "1a", 0.4871, 0.5129, 0.4869], ["Pd", "1a", 0.4872, 0.6529, 0.0588], ["Pd", "1a", 0.4912, 0.0729, 0.7751], ["Pd", "1a", 0.4939, 0.932, 0.2014], ["Pd", "1a", 0.9873, 0.5838, 0.2746], ["Pd", "1a", 0.9902, 0.4339, 0.7019], ["Pd", "1a", 0.9922, 0.2865, 0.1303], ["Pd", "1a", 0.9928, 0.861, 0.4211], ["Au", "1a", 0.49, 0.2192, 0.345], ["Au", "1a", 0.4959, 0.3602, 0.9134], ["Au", "1a", 0.9884, 0.7174, 0.8512], ["Au", "1a", 0.9911, 0.1487, 0.5639]], "relaxed_in": "r²SCAN", "starting_structure": "a calculated one from the Alexandria database"}, "ground_state": {"method": "r²SCAN", "program": "dft", "energy_above_hull_meV_per_atom": 17, "magnetic_order": "antiferromagnetic"}, "notes_on_the_results": {"notes": ["In the calculated order, spins are parallel out to 4.76 Å, and opposed in all of the Mn1–Mn2 pairs at 4.78 Å and in all of the Mn1–Mn1 pairs at 4.86 Å. An element's sites are numbered as they come in the structure. The real crystal's pattern can be another.", "It isn't an altermagnet, since a translation takes one spin's atoms to the other's, which makes the two spins' bands the same at every k-point. None of the orders that were searched is one."]}}